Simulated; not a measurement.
{"formula": "Mg3Al2", "space_group": "Cmmm", "property": "optical response and colour of a metal", "method": {"name": "r²SCAN", "program": "dft", "known_error": "In our tests on 21 metals, its reflectance near 633 nm missed the measured one by 4 percentage points in the median, but by 19 to 28 in copper, TiN and AuAl₂, and in an earlier test by 38 in VN."}, "notes": ["The spectrum is that of independent particles, without local fields or spin–orbit coupling. The free electrons' damping isn't calculated, but taken as 0.1 eV. The transitions between bands are smeared by 0.1 eV, and their lifetimes, which would smooth peaks and dips, are left out.", "A reflectance is a flat surface's at normal incidence, and the colour is that of its mirror reflection in daylight. They and ε are means over polarisations. The film is free-standing and has that mean ε, and the sunlight is AM1.5G. The sphere is far smaller than the wavelength, and a value for a range is a mean over photon energy.", "The lowest plasmon is taken as the first energy at which ε₁ rises through zero with an ε₂ under 2, or under 5 if that zero is sharp. The strongest peak of energy loss can lie far higher. Over 8 eV ε₁ often grazes zero, so the plasmon can be many eV wide, and another zero could have counted. Its energy hasn't been tested against measurement."], "caution": "The crystal's structure or ground state is in some doubt; see the notes after the results.", "structure": {"cell": {"a": 4.617, "b": 14.255, "c": 3.046}, "sites": [["Mg", "2a", 0, 0, 0], ["Mg", "4j", 0, 0.3845, 0.5], ["Al", "4i", 0, 0.201, 0]], "relaxed_in": "r²SCAN", "starting_structure": "a calculated one from the Open Quantum Materials Database"}, "values": {"unscreened_plasma_energy_of_free_electrons_eV": 8.67, "least_unscreened_plasma_energy_over_polarisations_eV": 8.41, "polarisation_of_plasmon_and_onset": "none, as they are those of the mean ε", "lowest_plasmon_eV": 12.76, "interband_onset_eV": null, "reflectance_percent": {"450 nm": 86, "550 nm": 85, "633 nm": 85, "650 nm": 86}, "permittivity_at_633_nm": {"ε1": -29, "ε2": 15}, "interband_ε2": {"0.5 eV": 123, "0.75 eV": 67, "1 eV": 48, "1.25 eV": 33, "1.5 eV": 23, "2 eV": 14, "3 eV": 5.2, "5 eV": 1.1}, "plasmonic_quality_−ε1/ε2_at_633_nm": 2.0, "colour_CIELAB": {"L*": 94, "a*": 0, "b*": -1, "C*": 1}, "sunlight_absorbed_by_an_opaque_piece_percent": 12, "daylight_through_a_10_nm_film_percent": 17, "width_of_hyperbolic_range_eV": 0.0, "absorption_of_a_small_sphere_in_water_um2_per_um3": {"400 to 700 nm": 5.7, "700 to 1350 nm": 1.2}, "mean_interband_ε2_from_800_to_2500_nm": 52}, "ground_state": {"method": "r²SCAN", "program": "dft", "energy_above_hull_meV_per_atom": 59, "magnetic_order": "none"}, "notes_on_the_results": {"notes": ["The free electrons' plasma energy is 8.67 eV (9.0 along a, 8.4 along b and 8.6 along c). With the transitions between bands, the lowest plasmon lies at 12.76 eV, where the mean ε₁ rises through zero and ε₂, with the free electrons' part, is 0.06.", "The mean ε₂ of the transitions between bands is already over 1 at 0.3 eV, the lowest energy that is looked at, so no onset is given. A clear window, in which it stays under 1 just above the plasmon, is looked for only where the plasmon lies under 5 eV.", "At 633 nm, depending on the polarisation, it reflects 84% along a, 84% along b and 88% along c, a contrast of 4 points.", "The absorption of a small sphere of it in water has no strong, clear peak between 0.5 and 5 eV, but rises to 100 μm² per μm³ by 5 eV. The sphere's plasmon needs ε₁ near −3.5 and a small ε₂.", "The remaining notes are on the crystal's structure and ground state.", "The crystal lies 59 meV per atom above another structure of this formula, one from OQMD in space group P4_132."]}, "run_times": {"this_property": ["r²SCAN single point with independent-particle optics (5 atoms, 560 k-points, 140-point k-mesh for the optics, 50 bands, k·p interpolation between the k-points): 56 s on 4 vCPUs (Intel Xeon)."]}}